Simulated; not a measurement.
{"material": "amorphous SiO₂/largely crystalline HfO₂ with an oxide layer of 50% Bi and 50% La", "family": "dipole layers between amorphous silica and largely crystalline hafnia", "design": {"dopant": "La", "codopant": "Bi", "share": 50}, "added_cations_1e14_per_cm2": {"Bi": 3.63, "La": 3.63}, "method": "Learned potentials made this structure. NEP89 quenched the two films, and PET-MAD relaxed them, and then, with every mass set to 25 u, melted the middle of the stack at 5000 K, held it at 3200 K for 4.5 ps, cooled it to 1400 K in 9 ps and then to 100 K, and relaxed it. r²SCAN at 500 eV (PAW, Γ point, dipole correction) then relaxed it for up to 12 steps, towards 0.12 eV/Å. Atoms tagged 0 stayed where the potentials put them, and those tagged 2 moved as one body. The undoped stacks' and crystalline oxides' values were calculated beforehand in the DFT code, with the same PAW files. A threshold shift is the vacuum step of a blank, which is the same stack with a layer of HfO₂, less this stack's.", "check_against_measurements": "This method missed its check: for six elements, differences between mean shifts were 0.32 V off, where 0.25 was allowed and predicting no change gives 0.44. That supports a large change's direction, and not its size. The other quantities are unchecked. No measured shift was compared for Bi.", "limits": "There is no silicon channel, gate metal or fixed charge, and the layer was put at the interface by hand. The potentials have no explicit long-range electrostatics. PET-MAD's energies favour large dipoles more than r²SCAN's do, so it probably exaggerates differences between layers. The slab's free faces can set its gap. The melt's height is fixed by an assumed volume for each oxide, which the added thickness mostly repeats.", "note": "This is one small glass. Its step scatters from glass to glass by 0.6 to 1.2 V, depending on the layer, so only the mean of many is a prediction. A state's shares are as the DFT code divides it among the atoms, and another division would give other shares.", "zero_of_the_shifts": "The blank only adds HfO₂ to HfO₂, which should shift nothing, yet its vacuum step lies 0.26 ± 0.05 V from that of the stack with no layer, for an unknown cause. So the zero of these shifts is unsure by about that much, and those from the blank were mostly more negative than the measured ones.", "threshold_shift_of_all_cells_V": {"mean": -0.727, "standard_error": 0.077, "cells": 128, "mean_from_the_stack_with_no_layer": -0.463}, "r2SCAN": {"vacuum_step_hafnia_less_silica_eV": -1.593, "slab_gap_eV": 4.311, "highest_filled_state_shares": {"O": 0.81, "Si": 0.02, "Hf": 0.02, "La": 0.01, "Bi": 0.15}, "lowest_empty_state_shares": {"O": 0.44, "Si": 0.01, "Hf": 0.26, "La": 0.17, "Bi": 0.12}, "threshold_shift_V": 0.422, "largest_force_left_eV_per_angstrom": 1.536, "dopants": {"Bi": {"effective_coordination_number": 3.38, "oxygen_bond_angstrom": 2.169, "share_of_its_oxygens_on_Si": 0.69, "share_of_its_oxygens_on_Hf": 0.44}, "La": {"effective_coordination_number": 5.18, "oxygen_bond_angstrom": 2.407, "share_of_its_oxygens_on_Si": 0.37, "share_of_its_oxygens_on_Hf": 0.63}}, "Si_O_Si_bridges": 40, "oxygens_on_one_Si": 16, "O_O_bonds": 0}, "structure_from_the_learned_potentials": {"cell_angstrom": [10.5, 10.5, 30.0], "elements": "O O O O O Si Si O O O O O O O Si O O Si O O O Si Si Si Si O O Si O O O Si O Si O O O O O O O Si O O O Si O Si O O Si Si O O Si O Si O O Si Si O O O Si O Si O O Si O Si Hf Hf Hf Hf Hf O O O O Hf O O Hf O Hf Hf Hf O O O O Hf O Hf O O O O O O O O O O O O O O O Hf Hf O Hf O Hf O O O Hf O Hf O O O O Hf O Hf O Hf Hf Hf O O O O O O O O O Hf O O O O La Bi O La O La Bi O Bi O O O Bi O O La", "tags": "11101111001111100001111010001011000001101101100001000001001011000110000121212121212221212211122211122221221121121221221211112211111121221221221111111111111111111111", "positions_angstrom": [[6.34, 8.359, 14.282], [2.061, 8.079, 10.909], [2.222, 4.78, 10.257], [6.349, 4.383, 5.968], [6.785, 8.993, 9.45], [1.981, 7.686, 15.24], [1.846, 3.746, 11.461], [2.249, 7.034, 16.708], [3.03, 7.819, 6.32], [0.044, 4.913, 8.698], [0.083, 0.335, 10.066], [6.977, 6.65, 12.17], [7.978, 0.592, 10.316], [5.297, 4.804, 11.333], [4.686, 3.37, 11.8], [4.617, 9.996, 6.489], [5.6, 1.878, 5.974], [1.66, 4.864, 8.755], [2.139, 3.711, 7.722], [4.416, 2.452, 10.462], [7.469, 9.253, 12.088], [8.12, 2.144, 10.727], [2.48, 9.029, 9.657], [7.954, 4.515, 6.232], [5.859, 6.296, 11.051], [3.749, 8.804, 8.669], [10.024, 2.492, 7.654], [2.183, 3.877, 6.102], [9.283, 3.057, 10.053], [4.959, 3.397, 8.047], [10.323, 10.271, 17.18], [7.325, 7.947, 13.091], [3.728, 3.622, 5.672], [8.817, 10.15, 6.368], [9.662, 0.844, 5.637], [1.021, 2.878, 5.506], [1.15, 9.013, 8.667], [8.382, 2.184, 12.321], [6.445, 6.442, 9.54], [2.187, 6.271, 8.159], [8.781, 7.599, 13.694], [9.196, 0.595, 16.424], [5.723, 0.973, 8.447], [9.237, 8.712, 10.174], [1.501, 2.357, 10.767], [6.803, 7.678, 8.519], [1.872, 5.429, 5.693], [10.202, 9.527, 9.151], [5.679, 7.827, 7.35], [9.255, 0.422, 14.782], [5.149, 3.364, 6.42], [10.038, 2.383, 6.026], [9.385, 9.998, 7.87], [8.171, 4.303, 7.848], [5.798, 0.552, 6.865], [6.818, 2.819, 10.022], [9.48, 3.697, 8.596], [8.848, 3.365, 5.486], [2.636, 0.011, 10.33], [4.233, 8.568, 7.155], [7.847, 9.516, 10.543], [3.177, 3.687, 12.383], [7.244, 10.468, 6.485], [8.555, 5.945, 5.716], [9.135, 7.288, 6.435], [1.079, 0.522, 12.555], [5.47, 2.385, 9.226], [8.223, 7.359, 7.794], [0.26, 7.228, 6.613], [1.817, 6.752, 6.648], [8.934, 8.699, 5.634], [1.346, 0.765, 10.974], [0.958, 1.374, 24.078], [5.112, 5.074, 20.397], [3.552, 3.125, 22.993], [10.237, 8.458, 20.392], [8.801, 6.624, 22.97], [1.105, 3.146, 20.795], [2.436, 4.873, 22.697], [6.34, 8.648, 18.35], [7.681, 4.875, 22.685], [2.486, 3.233, 19.319], [4.923, 3.129, 24.466], [7.365, 10.119, 24.503], [6.217, 1.373, 24.089], [9.002, 10.19, 20.883], [3.553, 6.626, 22.99], [0.346, 3.62, 17.207], [8.799, 10.124, 22.969], [2.11, 3.122, 24.514], [8.557, 4.329, 14.013], [9.246, 4.314, 18.482], [9.274, 6.505, 20.734], [6.218, 4.874, 24.086], [10.168, 3.124, 24.445], [0.962, 4.872, 24.08], [6.697, 3.182, 16.492], [1.148, 7.423, 19.562], [0.869, 10.187, 19.981], [4.963, 1.381, 22.508], [4.963, 8.375, 22.506], [7.366, 6.625, 24.501], [2.108, 6.625, 24.506], [3.764, 10.071, 20.86], [7.682, 8.374, 22.682], [10.21, 1.378, 22.488], [6.216, 6.754, 20.318], [9.014, 3.167, 20.875], [10.21, 8.378, 22.49], [6.251, 10.092, 20.486], [3.504, 1.488, 18.874], [6.219, 8.372, 24.085], [5.012, 8.406, 20.206], [7.366, 3.126, 24.503], [0.962, 8.376, 24.077], [2.33, 3.221, 17.115], [3.551, 10.128, 22.989], [4.922, 10.128, 24.461], [8.736, 1.386, 19.027], [2.107, 10.125, 24.51], [9.399, 5.996, 14.811], [8.396, 6.416, 16.367], [7.646, 2.932, 18.217], [4.043, 3.136, 20.813], [10.169, 6.626, 24.444], [4.922, 6.626, 24.466], [3.813, 4.862, 18.816], [4.883, 1.162, 20.379], [0.845, 1.942, 18.638], [2.649, 6.643, 18.625], [6.593, 4.33, 19.23], [10.225, 4.69, 20.372], [8.799, 3.125, 22.97], [10.226, 1.437, 20.379], [2.434, 1.377, 22.695], [10.21, 4.873, 22.492], [1.168, 4.843, 18.827], [2.437, 8.378, 22.696], [4.96, 4.879, 22.507], [1.571, 9.292, 15.293], [10.166, 10.13, 24.443], [7.681, 1.374, 22.691], [8.926, 8.546, 18.922], [7.657, 10.122, 19.03], [5.166, 0.767, 15.592], [0.631, 4.354, 12.326], [3.705, 6.635, 20.769], [6.134, 1.595, 18.791], [5.479, 9.128, 16.126], [1.708, 10.441, 18.062], [9.338, 2.252, 16.612], [4.553, 2.451, 16.892], [4.651, 7.339, 11.313], [7.791, 6.547, 18.512], [10.136, 3.017, 13.62], [3.804, 8.261, 18.596], [2.926, 6.747, 12.272], [0.7, 7.019, 14.484], [3.302, 7.604, 14.274], [0.228, 4.512, 15.508], [0.068, 9.478, 13.723], [7.714, 0.092, 16.904], [5.499, 2.696, 12.988], [7.022, 2.02, 14.375]]}, "structure_after_r2SCAN": {"cell_angstrom": [10.5, 10.5, 30.0], "elements": "O O O O O Si Si O O O O O O O Si O O Si O O O Si Si Si Si O O Si O O O Si O Si O O O O O O O Si O O O Si O Si O O Si Si O O Si O Si O O Si Si O O O Si O Si O O Si O Si Hf Hf Hf Hf Hf O O O O Hf O O Hf O Hf Hf Hf O O O O Hf O Hf O O O O O O O O O O O O O O O Hf Hf O Hf O Hf O O O Hf O Hf O O O O Hf O Hf O Hf Hf Hf O O O O O O O O O Hf O O O O La Bi O La O La Bi O Bi O O O Bi O O La", "tags": "11101111001111100001111010001011000001101101100001000001001011000110000121212121212221212211122211122221221121121221221211112211111121221221221111111111111111111111", "positions_angstrom": [[6.275, 9.046, 14.062], [2.026, 8.172, 10.938], [2.324, 4.804, 10.217], [6.349, 4.383, 5.968], [6.727, 9.027, 9.39], [1.923, 7.662, 14.928], [1.922, 3.694, 11.366], [1.984, 7.037, 16.407], [3.03, 7.819, 6.32], [0.044, 4.913, 8.698], [0.117, 0.294, 10.118], [6.795, 6.975, 12.194], [8.019, 0.676, 10.004], [5.495, 4.726, 11.527], [4.776, 3.293, 11.908], [4.617, 9.996, 6.489], [5.6, 1.878, 5.974], [1.66, 4.864, 8.755], [2.139, 3.711, 7.722], [4.523, 2.431, 10.516], [7.383, 9.593, 11.939], [8.088, 2.176, 10.611], [2.485, 9.051, 9.643], [7.954, 4.515, 6.232], [5.833, 6.268, 11.065], [3.749, 8.804, 8.669], [10.024, 2.492, 7.654], [2.183, 3.877, 6.102], [9.321, 3.09, 10.08], [4.959, 3.397, 8.047], [10.365, 10.219, 16.725], [7.249, 8.303, 12.982], [3.728, 3.622, 5.672], [8.817, 10.15, 6.368], [9.662, 0.844, 5.637], [1.021, 2.878, 5.506], [1.15, 9.013, 8.667], [8.134, 2.069, 12.214], [6.492, 6.449, 9.574], [2.187, 6.271, 8.159], [8.721, 7.975, 13.528], [9.252, 0.583, 15.992], [5.723, 0.973, 8.447], [9.185, 8.742, 10.149], [1.627, 2.411, 10.464], [6.803, 7.678, 8.519], [1.872, 5.429, 5.693], [10.202, 9.527, 9.151], [5.679, 7.827, 7.35], [9.308, 0.345, 14.364], [5.149, 3.364, 6.42], [10.038, 2.383, 6.026], [9.385, 9.998, 7.87], [8.171, 4.303, 7.848], [5.798, 0.552, 6.865], [6.851, 2.912, 9.888], [9.48, 3.697, 8.596], [8.848, 3.365, 5.486], [2.699, 0.044, 10.258], [4.233, 8.568, 7.155], [7.824, 9.641, 10.38], [3.217, 3.666, 12.339], [7.244, 10.468, 6.485], [8.555, 5.945, 5.716], [9.135, 7.288, 6.435], [1.248, 0.821, 12.472], [5.479, 2.395, 9.208], [8.223, 7.359, 7.794], [0.26, 7.228, 6.613], [1.817, 6.752, 6.648], [8.934, 8.699, 5.634], [1.437, 0.862, 10.86], [0.808, 1.376, 23.595], [5.007, 5.036, 19.895], [3.402, 3.126, 22.51], [10.034, 8.482, 19.919], [8.65, 6.626, 22.487], [0.962, 3.159, 20.32], [2.286, 4.875, 22.215], [6.166, 8.65, 17.891], [7.531, 4.877, 22.202], [2.391, 3.231, 18.847], [4.773, 3.13, 23.984], [7.215, 10.12, 24.02], [6.067, 1.374, 23.606], [8.824, 10.213, 20.402], [3.403, 6.628, 22.508], [0.246, 3.654, 16.769], [8.648, 10.126, 22.486], [1.959, 3.124, 24.031], [8.563, 4.807, 13.232], [9.124, 4.288, 18.01], [9.111, 6.513, 20.247], [6.068, 4.876, 23.604], [10.017, 3.126, 23.962], [0.812, 4.874, 23.597], [6.65, 2.843, 15.918], [1.018, 7.472, 19.209], [0.722, 10.189, 19.585], [4.812, 1.382, 22.025], [4.813, 8.376, 22.023], [7.216, 6.626, 24.018], [1.958, 6.626, 24.024], [3.616, 10.092, 20.338], [7.532, 8.375, 22.199], [10.06, 1.379, 22.005], [6.066, 6.733, 19.87], [8.856, 3.162, 20.409], [10.06, 8.38, 22.007], [6.117, 10.065, 20.035], [3.478, 1.554, 18.328], [6.069, 8.374, 23.602], [4.901, 8.399, 19.75], [7.216, 3.127, 24.02], [0.811, 8.377, 23.595], [2.221, 3.298, 16.653], [3.401, 10.129, 22.507], [4.772, 10.129, 23.979], [8.69, 1.38, 18.507], [1.957, 10.127, 24.028], [9.332, 6.205, 14.38], [8.135, 6.398, 15.897], [7.518, 2.866, 17.672], [3.912, 3.128, 20.347], [10.018, 6.627, 23.961], [4.772, 6.628, 23.983], [3.689, 4.864, 18.352], [4.778, 1.16, 19.884], [0.813, 1.913, 18.207], [2.467, 6.602, 18.308], [6.408, 4.292, 18.639], [10.063, 4.682, 19.9], [8.649, 3.127, 22.487], [10.1, 1.448, 19.899], [2.284, 1.378, 22.212], [10.06, 4.874, 22.009], [1.053, 4.877, 18.417], [2.287, 8.38, 22.214], [4.81, 4.881, 22.024], [1.712, 9.3, 14.89], [10.016, 10.132, 23.961], [7.531, 1.376, 22.209], [8.784, 8.584, 18.404], [7.502, 10.164, 18.519], [4.747, 0.43, 15.479], [0.68, 4.285, 12.156], [3.555, 6.61, 20.296], [6.115, 1.529, 18.379], [4.798, 8.764, 15.886], [1.688, 10.434, 17.73], [9.437, 2.226, 16.128], [4.413, 2.53, 16.178], [4.472, 7.146, 11.096], [7.656, 6.56, 18.055], [9.798, 3.179, 13.347], [3.665, 8.212, 18.145], [2.767, 6.626, 12.118], [0.719, 7.094, 14.012], [3.371, 7.416, 14.2], [0.018, 4.682, 15.162], [0.226, 9.584, 13.302], [7.739, 0.166, 16.426], [5.371, 2.445, 13.116], [6.741, 0.832, 14.016]]}, "run_times": ["melt and quench of 2 cells with the learned potential PET-MAD, 64 runs (164 atoms): 2,328 to 7,603 s each on 4 vCPUs (AMD EPYC, Intel Xeon).", "r²SCAN relaxation, 128 runs (164 atoms): 131 to 1,027 s each on 16 vCPUs (AMD EPYC, Intel Xeon).", "HSE06 single point, 4 runs (164 atoms): 417 to 1,067 s each on 16 vCPUs (AMD EPYC, Intel Xeon)."]}